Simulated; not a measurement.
{"formula": "AgPtF6", "space_group": "C2/c", "property": "electric field gradients and quadrupole couplings", "method": {"name": "r²SCAN", "program": "dft", "known_error": "In our tests on 74 crystals, none a known magnet or with a U, 83 quadrupole couplings lay typically 10% from the measured ones, but small ones can be far off, and in four salts with nearly degenerate d orbitals Fe's Mössbauer splittings were mostly 1.6 to 3 times too large."}, "notes": ["The gradients are for atoms at rest. Vzz is the tensor's principal value of largest size. A site's number counts its element's sites in the structure's order.", "Spin–orbit coupling is left out, which can move the gradients at and beside Pt. In our tests it moved some heavy elements' by next to nothing, and Bi's in Bi₂Se₃ by over half.", "The gradients are those of the magnetic state, whose order, uneven filling of the orbitals or slight distortion can give a site a gradient or an asymmetry that the structure's symmetry forbids. Where it makes a site's atoms differ, the largest is given.", "The remaining notes are on the crystal's structure and ground state.", "r²SCAN can choose the wrong magnetic order, or give one to a crystal that really has none."], "caution": "The crystal's structure or ground state is in some doubt; see the notes after the results.", "structure": {"cell": {"a": 4.937, "b": 8.84, "c": 9.95, "beta": 95.88}, "sites": [["Ag", "4e", 0, 0.3196, 0.25], ["Pt", "4a", 0, 0, 0], ["F", "8f", 0.1266, 0.1581, 0.8881], ["F", "8f", 0.1639, 0.1459, 0.3872], ["F", "8f", 0.1661, 0.4964, 0.88]], "relaxed_in": "r²SCAN", "starting_structure": "a calculated one from the Alexandria database"}, "values": {"sites": {"Ag": {"Vzz_1e21_V_per_m2": -20.4, "asymmetry": 0.06, "Vzz_axis": "at 89° to its shortest bond (to F)"}, "Pt": {"Vzz_1e21_V_per_m2": null}, "F1": {"Vzz_1e21_V_per_m2": 23.1, "asymmetry": 0.1}, "F2": {"Vzz_1e21_V_per_m2": 21.7, "asymmetry": 0.41}, "F3": {"Vzz_1e21_V_per_m2": 20.5, "asymmetry": 0.49}}}, "ground_state": {"method": "r²SCAN", "program": "dft", "energy_above_hull_meV_per_atom": 8, "magnetic_order": "antiferromagnetic", "kind_of_order_is_decided_in_this_method": false}, "notes_on_the_results": {"notes": ["In 10²¹ V/m², Vzz comes out as −12.7 (asymmetry 0.31) at Pt. That isn't given as a value, since it's what is left of large parts that cancel, on which our codes have disagreed.", "By Löwdin's projections, Ag's d orbitals hold 9.42 electrons, and dxy + dx²−y² − (dxz + dyz)/2 − dz² is −0.50, with z along the axis of Vzz. These counts move charge from anions to cations, so they compare only between sites with like neighbours, and to about 0.03 electron. A positive imbalance makes Vzz more positive, but uneven p orbitals, which aren't counted, often outweigh it.", "The remaining notes are on the crystal's structure and ground state.", "The crystal's relaxation began in space group P-31c with 16 atoms in the primitive cell, and didn't keep that symmetry.", "The crystal lies 8 meV per atom above another structure of this formula, one built by analogy with a form of CuPtF₆, in space group P-1.", "The magnetic order is undecided, since the states that were compared may fill their orbitals differently.", "Against the structure on which the magnetic orders were first compared, the lowest one's relaxation strains the crystal by up to 6.1% and shifts atoms by up to 0.16 Å.", "The ground state's band edges weren't searched for again with spin–orbit coupling, so its gap with that may be too wide.", "Without a U, the gap in r²SCAN of a compound with moments on an open d shell can be several times too narrow."]}, "run_times": {"this_property": ["r²SCAN single point with electric field gradients (32 atoms, 250 k-points, spin-polarised): 54 s on 16 vCPUs (AMD EPYC).", "r²SCAN single point (32 atoms, 250 k-points, spin-polarised): 88 s on 16 vCPUs (AMD EPYC).", "Together these used 38 vCPU-minutes."]}}